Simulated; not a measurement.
{"material": "amorphous SiO₂/largely crystalline HfO₂ with an oxide layer of 50% Sc and 50% V", "family": "dipole layers between amorphous silica and largely crystalline hafnia", "design": {"dopant": "Sc", "codopant": "V", "share": 50}, "added_cations_1e14_per_cm2": {"Sc": 3.63, "V": 3.63}, "method": "Learned potentials made this structure. NEP89 quenched the two films, and PET-MAD relaxed them, and then, with every mass set to 25 u, melted the middle of the stack at 5000 K, held it at 3200 K for 4.5 ps, cooled it to 1400 K in 9 ps and then to 100 K, and relaxed it. r²SCAN at 500 eV (PAW, Γ point, dipole correction) then relaxed it for up to 12 steps, towards 0.12 eV/Å. Atoms tagged 0 stayed where the potentials put them, and those tagged 2 moved as one body. The undoped stacks' and crystalline oxides' values were calculated beforehand in the DFT code, with the same PAW files. A threshold shift is the vacuum step of a blank, which is the same stack with a layer of HfO₂, less this stack's.", "check_against_measurements": "This method missed its check: for six elements, differences between mean shifts were 0.32 V off, where 0.25 was allowed and predicting no change gives 0.44. That supports a large change's direction, and not its size. The other quantities are unchecked. Measured with Sc alone, in other stacks: −0.05 V for a whole film of its oxide, with fixed charge taken out (Adachi et al., ECS Transactions 11(4), 157, 2007). No measured shift was compared for V.", "limits": "There is no silicon channel, gate metal or fixed charge, and the layer was put at the interface by hand. The potentials have no explicit long-range electrostatics. PET-MAD's energies favour large dipoles more than r²SCAN's do, so it probably exaggerates differences between layers. The slab's free faces can set its gap. The melt's height is fixed by an assumed volume for each oxide, which the added thickness mostly repeats.", "note": "This is one small glass. Its step scatters from glass to glass by 0.6 to 1.2 V, depending on the layer, so only the mean of many is a prediction. A state's shares are as the DFT code divides it among the atoms, and another division would give other shares.", "zero_of_the_shifts": "The blank only adds HfO₂ to HfO₂, which should shift nothing, yet its vacuum step lies 0.26 ± 0.05 V from that of the stack with no layer, for an unknown cause. So the zero of these shifts is unsure by about that much, and those from the blank were mostly more negative than the measured ones. This layer's mean shift is negative from the blank and positive from the stack with no layer, so the calculation doesn't show which way it moves a threshold.", "threshold_shift_of_all_cells_V": {"mean": -0.174, "standard_error": 0.071, "cells": 126, "mean_from_the_stack_with_no_layer": 0.092}, "r2SCAN": {"vacuum_step_hafnia_less_silica_eV": -2.091, "slab_gap_eV": 2.306, "highest_filled_state_shares": {"O": 0.95, "Si": 0.04, "Hf": 0.0, "Sc": 0.01, "V": 0.0}, "lowest_empty_state_shares": {"O": 0.28, "Si": 0.0, "Hf": 0.03, "Sc": 0.02, "V": 0.67}, "threshold_shift_V": 1.064, "largest_force_left_eV_per_angstrom": 0.167, "dopants": {"Sc": {"effective_coordination_number": 4.95, "oxygen_bond_angstrom": 2.089, "share_of_its_oxygens_on_Si": 0.56, "share_of_its_oxygens_on_Hf": 0.44}, "V": {"effective_coordination_number": 3.76, "oxygen_bond_angstrom": 1.73, "share_of_its_oxygens_on_Si": 0.12, "share_of_its_oxygens_on_Hf": 0.62}}, "Si_O_Si_bridges": 40, "oxygens_on_one_Si": 16, "O_O_bonds": 0}, "structure_from_the_learned_potentials": {"cell_angstrom": [10.5, 10.5, 29.0], "elements": "O Si O Si O O O O O O Si O Si O O O O Si O Si O O O Si O O Si O O O O Si Si Si O O Si O Si O O O O O O O Si Si Si O Si O Si Si O Si O O O O Si O Si Si O O O O O O Si O O Hf O O O O O O O Hf O O Hf O O Hf Hf Hf Hf O O O O O Hf O O O O O Hf O Hf Hf Hf O Hf O Hf Hf O O O Hf O Hf Hf O O O O Hf O O O O O O Hf O O Hf O O Hf O O Hf Hf O O O O Sc O O O V O V O O O Sc O Sc O O Sc O V O O V O O", "tags": "100011000101101101011011100110011111000111001110001001111000010000000100112112122211122211122211212112212121122112112112212212222112221121122211111111111111111111111111", "positions_angstrom": [[1.066, 3.924, 9.369], [8.499, 0.38, 6.288], [6.005, 5.307, 7.881], [9.253, 5.872, 6.823], [6.413, 2.306, 11.99], [4.398, 4.162, 9.635], [2.183, 1.842, 8.069], [8.112, 10.235, 7.732], [0.698, 2.908, 6.149], [5.572, 7.643, 13.152], [9.8, 2.844, 6.996], [7.204, 6.462, 10.09], [0.997, 2.296, 9.113], [5.594, 0.103, 7.262], [5.076, 4.813, 12.128], [8.828, 1.898, 11.137], [1.512, 9.627, 7.738], [4.84, 9.127, 13.07], [10.091, 1.973, 8.332], [7.952, 7.598, 9.203], [2.476, 4.775, 11.361], [7.318, 10.379, 5.276], [6.983, 3.439, 9.696], [4.009, 5.04, 10.932], [6.697, 0.859, 9.718], [7.854, 5.862, 5.991], [1.434, 7.113, 5.974], [0.295, 1.649, 13.181], [2.571, 8.343, 9.751], [1.994, 0.681, 5.709], [9.397, 4.352, 7.362], [1.203, 1.125, 14.444], [10.331, 2.18, 11.71], [0.941, 4.716, 10.793], [8.723, 6.767, 12.402], [6.755, 8.731, 8.916], [5.011, 2.874, 6.074], [5.503, 6.865, 5.773], [4.252, 7.87, 5.781], [4.189, 9.186, 11.579], [2.635, 7.384, 12.567], [0.898, 1.606, 10.582], [9.069, 6.907, 8.087], [4.816, 9.271, 5.065], [9.069, 8.244, 10.215], [4.239, 6.633, 10.64], [6.065, 5.862, 15.954], [2.5, 8.381, 8.13], [2.096, 2.129, 6.465], [8.59, 2.023, 6.266], [3.314, 7.889, 11.122], [5.71, 4.23, 5.492], [5.738, 3.947, 8.757], [9.836, 7.405, 11.355], [6.056, 6.914, 18.865], [7.253, 2.107, 10.654], [0.278, 6.188, 10.754], [1.685, 7.072, 7.594], [0.053, 6.23, 5.856], [9.991, 10.393, 5.982], [1.025, 9.971, 6.208], [3.723, 8.98, 14.324], [6.66, 10.376, 8.444], [6.28, 5.552, 6.28], [3.852, 8.416, 7.248], [5.303, 1.534, 5.192], [3.381, 3.003, 6.039], [5.571, 2.79, 7.618], [1.128, 8.597, 5.379], [0.039, 3.799, 11.778], [5.718, 0.02, 5.639], [2.946, 6.941, 5.288], [9.898, 0.634, 18.496], [4.535, 0.532, 15.136], [6.418, 9.201, 22.115], [8.886, 7.6, 19.581], [2.06, 1.679, 18.65], [6.415, 3.954, 22.116], [0.912, 2.017, 15.858], [8.168, 3.628, 23.927], [8.167, 8.88, 23.928], [4.665, 5.068, 22.41], [2.039, 3.934, 17.193], [1.28, 5.155, 20.33], [10.094, 9.17, 18.896], [9.916, 9.202, 22.111], [1.174, 1.186, 23.875], [8.166, 10.317, 22.402], [9.984, 2.015, 19.806], [2.958, 10.43, 19.455], [6.211, 4.893, 19.369], [9.919, 1.228, 21.92], [4.668, 1.186, 23.874], [2.914, 3.955, 22.117], [5.925, 2.919, 18.914], [1.097, 10.13, 20.216], [4.668, 10.316, 22.402], [6.15, 9.421, 18.901], [1.164, 3.626, 23.935], [5.764, 9.682, 16.278], [2.823, 1.23, 14.329], [6.417, 6.478, 21.925], [2.916, 7.732, 23.506], [8.057, 5.188, 20.206], [2.916, 2.479, 23.502], [2.756, 6.586, 19.852], [9.917, 2.482, 23.503], [0.25, 8.462, 12.144], [1.105, 8.285, 13.878], [1.162, 8.879, 23.929], [1.166, 5.067, 22.409], [10.031, 5.783, 19.546], [3.454, 9.932, 17.579], [2.919, 1.232, 21.914], [8.072, 10.014, 20.325], [4.77, 8.432, 17.79], [4.662, 3.626, 23.93], [7.062, 8.127, 20.115], [6.483, 2.781, 16.864], [9.92, 3.951, 22.116], [8.159, 1.189, 23.872], [0.093, 5.91, 17.416], [1.173, 6.439, 23.878], [1.165, 10.318, 22.401], [9.794, 4.772, 14.806], [2.921, 6.482, 21.922], [2.915, 9.206, 22.12], [9.916, 6.478, 21.925], [8.168, 6.438, 23.88], [6.106, 4.847, 17.248], [6.594, 1.012, 19.709], [6.415, 1.229, 21.916], [4.668, 8.876, 23.928], [6.417, 7.73, 23.507], [7.58, 6.316, 15.539], [8.141, 2.214, 20.137], [9.917, 7.734, 23.504], [4.463, 5.258, 20.244], [8.575, 9.013, 17.45], [6.414, 2.481, 23.5], [8.168, 5.068, 22.407], [4.667, 6.435, 23.884], [5.2, 5.144, 14.776], [2.935, 6.786, 17.776], [9.938, 7.315, 14.515], [10.157, 3.812, 16.68], [5.084, 7.143, 16.187], [2.008, 6.944, 15.331], [0.898, 7.442, 19.419], [7.511, 10.088, 16.665], [8.192, 0.156, 15.362], [1.38, 7.051, 16.997], [8.298, 3.301, 16.561], [4.001, 2.043, 16.738], [4.683, 0.421, 20.309], [6.699, 6.272, 11.935], [10.083, 3.76, 18.776], [6.07, 3.535, 13.425], [7.103, 1.033, 17.687], [0.862, 10.06, 14.613], [3.988, 6.854, 14.358], [5.825, 2.191, 15.034], [8.816, 5.983, 14.26], [0.788, 8.603, 17.185], [7.525, 4.918, 13.323], [2.352, 2.345, 17.084], [5.548, 10.483, 13.5], [3.662, 8.393, 19.655]]}, "structure_after_r2SCAN": {"cell_angstrom": [10.5, 10.5, 29.0], "elements": "O Si O Si O O O O O O Si O Si O O O O Si O Si O O O Si O O Si O O O O Si Si Si O O Si O Si O O O O O O O Si Si Si O Si O Si Si O Si O O O O Si O Si Si O O O O O O Si O O Hf O O O O O O O Hf O O Hf O O Hf Hf Hf Hf O O O O O Hf O O O O O Hf O Hf Hf Hf O Hf O Hf Hf O O O Hf O Hf Hf O O O O Hf O O O O O O Hf O O Hf O O Hf O O Hf Hf O O O O Sc O O O V O V O O O Sc O Sc O O Sc O V O O V O O", "tags": "100011000101101101011011100110011111000111001110001001111000010000000100112112122211122211122211212112212121122112112112212212222112221121122211111111111111111111111111", "positions_angstrom": [[1.087, 3.948, 9.298], [8.499, 0.38, 6.288], [6.005, 5.307, 7.881], [9.253, 5.872, 6.823], [6.343, 2.363, 11.865], [4.445, 4.115, 9.701], [2.183, 1.842, 8.069], [8.112, 10.235, 7.732], [0.698, 2.908, 6.149], [5.619, 7.716, 13.064], [9.8, 2.844, 6.996], [7.269, 6.485, 10.06], [1.002, 2.317, 9.088], [5.594, 0.103, 7.262], [4.991, 5.006, 12.198], [8.814, 1.939, 11.133], [1.512, 9.627, 7.738], [4.808, 9.165, 12.982], [10.091, 1.973, 8.332], [7.986, 7.637, 9.177], [2.474, 4.813, 11.3], [7.318, 10.379, 5.276], [7.037, 3.466, 9.629], [4.011, 5.095, 10.902], [6.71, 0.871, 9.699], [7.854, 5.862, 5.991], [1.434, 7.113, 5.974], [0.33, 1.738, 13.112], [2.541, 8.38, 9.734], [1.994, 0.681, 5.709], [9.397, 4.352, 7.362], [1.081, 1.173, 14.432], [10.326, 2.249, 11.652], [0.951, 4.762, 10.704], [8.834, 6.87, 12.326], [6.757, 8.743, 8.925], [5.011, 2.874, 6.074], [5.503, 6.865, 5.773], [4.252, 7.87, 5.781], [4.246, 9.197, 11.456], [2.762, 7.333, 12.43], [0.908, 1.654, 10.563], [9.069, 6.907, 8.087], [4.816, 9.271, 5.065], [9.11, 8.321, 10.161], [4.258, 6.639, 10.433], [6.231, 5.908, 15.784], [2.5, 8.381, 8.13], [2.096, 2.129, 6.465], [8.59, 2.023, 6.266], [3.391, 7.893, 11.004], [5.71, 4.23, 5.492], [5.738, 3.947, 8.757], [9.943, 7.489, 11.257], [6.175, 6.99, 18.608], [7.262, 2.141, 10.589], [0.316, 6.243, 10.634], [1.685, 7.072, 7.594], [0.053, 6.23, 5.856], [9.991, 10.393, 5.982], [1.025, 9.971, 6.208], [3.648, 8.985, 14.178], [6.66, 10.376, 8.444], [6.28, 5.552, 6.28], [3.852, 8.416, 7.248], [5.303, 1.534, 5.192], [3.381, 3.003, 6.039], [5.571, 2.79, 7.618], [1.128, 8.597, 5.379], [0.021, 3.868, 11.682], [5.718, 0.02, 5.639], [2.946, 6.941, 5.288], [10.027, 0.609, 18.089], [4.615, 0.528, 15.161], [6.588, 9.25, 21.76], [9.052, 7.628, 19.14], [2.137, 1.712, 18.171], [6.585, 4.003, 21.761], [0.655, 2.036, 15.763], [8.338, 3.677, 23.572], [8.338, 8.928, 23.572], [4.836, 5.117, 22.054], [2.155, 3.944, 16.588], [1.463, 5.191, 19.978], [10.294, 9.159, 18.444], [10.086, 9.251, 21.756], [1.344, 1.234, 23.519], [8.336, 10.366, 22.046], [10.214, 1.96, 19.422], [3.119, 10.549, 19.008], [6.364, 4.924, 19.131], [10.09, 1.276, 21.565], [4.838, 1.234, 23.519], [3.084, 4.004, 21.762], [6.095, 2.953, 18.71], [1.277, 10.235, 19.828], [4.838, 10.365, 22.047], [6.385, 9.466, 18.576], [1.335, 3.675, 23.579], [6.05, 9.661, 15.946], [2.731, 1.418, 14.733], [6.587, 6.527, 21.57], [3.086, 7.781, 23.151], [8.237, 5.245, 19.879], [3.086, 2.528, 23.146], [2.896, 6.644, 19.512], [10.087, 2.53, 23.147], [0.417, 8.496, 12.038], [1.306, 8.323, 13.753], [1.332, 8.928, 23.573], [1.337, 5.115, 22.054], [10.194, 5.784, 19.203], [3.782, 10.092, 17.095], [3.089, 1.281, 21.559], [8.262, 10.03, 19.997], [5.031, 8.494, 17.468], [4.832, 3.675, 23.575], [7.28, 8.158, 19.79], [6.524, 2.857, 16.628], [10.09, 4.0, 21.76], [8.33, 1.238, 23.516], [0.191, 5.901, 17.116], [1.343, 6.487, 23.523], [1.335, 10.367, 22.046], [9.944, 4.781, 14.51], [3.091, 6.531, 21.567], [3.085, 9.255, 21.764], [10.086, 6.526, 21.569], [8.338, 6.486, 23.525], [6.244, 4.925, 17.09], [6.785, 1.047, 19.365], [6.585, 1.277, 21.56], [4.838, 8.924, 23.572], [6.588, 7.778, 23.151], [7.734, 6.364, 15.376], [8.37, 2.183, 19.777], [10.087, 7.783, 23.148], [4.6, 5.31, 19.928], [8.819, 9.038, 16.984], [6.585, 2.529, 23.144], [8.339, 5.116, 22.052], [4.837, 6.484, 23.529], [5.365, 5.075, 14.696], [3.045, 6.565, 17.461], [10.134, 7.326, 14.402], [10.204, 3.804, 16.378], [5.207, 7.161, 15.924], [2.182, 6.782, 15.03], [1.051, 7.471, 19.102], [7.762, 10.184, 16.29], [8.397, 0.266, 14.968], [1.551, 6.934, 16.668], [8.315, 3.428, 16.256], [4.264, 2.179, 16.635], [4.828, 0.438, 19.929], [6.809, 6.36, 11.896], [10.257, 3.751, 18.476], [6.156, 3.579, 13.313], [7.241, 1.093, 17.333], [0.917, 10.094, 14.444], [4.114, 6.666, 14.068], [5.909, 2.17, 14.837], [8.979, 6.042, 14.088], [1.092, 8.552, 16.828], [7.615, 4.96, 13.159], [2.521, 2.37, 16.588], [5.439, 10.558, 13.398], [3.716, 8.5, 19.142]]}, "run_times": ["melt and quench of 2 cells with the learned potential PET-MAD, 64 runs (168 atoms): 1,994 to 5,073 s each on 4 vCPUs (AMD EPYC, Intel Xeon).", "r²SCAN relaxation, 128 runs (168 atoms): 128 to 999 s each on 16 vCPUs (AMD EPYC, Intel Xeon).", "HSE06 single point, 4 runs (168 atoms): 721 to 1,553 s each on 16 vCPUs (AMD EPYC, Intel Xeon)."]}